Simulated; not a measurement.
{"formula": "CaRh2Al2", "space_group": "P4/mbm", "property": "orbital make-up of the electronic states", "method": {"name": "r²SCAN, with Löwdin's projections of the states", "program": "our DFT code", "known_error": "In our tests on 61 crystals, our DFT code and VASP agreed within 0.05 eV on a centre and 1 point on a share nine times in ten, but another choice of orbitals often changes a share by 10 to 60% of itself, and typically moves a centre by 0.1 eV, or by 0.3 for an early metal's d and 0.7 for a metal's p."}, "notes": ["Our DFT code projects the states on free atoms' orbitals, made orthogonal by Löwdin's method, and our own script averages over energy, so counts and shares are approximate.", "A shell's centre is the mean energy of the middle 80% of its filled states, over all its element's atoms, and its marks are the means around their 10% and 90% points. Its count includes its share of the bonds, so a formally empty shell has one too.", "Energies are from the Fermi level, and states are counted down to −12 eV, or −17 for Al 3p. A shell may have gaps between its marks, so its centre is a mean and needn't be a level. Weight in a distant band can pull a mark far out, and the centre too.", "Densities of states are of both spins, and are converged to about 5%, except beside narrow peaks and in dips. Those at the Fermi level are averaged over about 0.1 eV, so beside a steep edge they take in its tail.", "The rest of the states lies in shells that aren't named, such as most elements' outer s, or in no orbital, as between the atoms. Most metals' empty p shells aren't projected on, so their neighbours' counts and shares take in part of that weight.", "The empty d shell of Ca is projected on for the shares, and not for the counts.", "The d shell of Ca is wide enough to take in part of the neighbours' states, so its weight at the Fermi level can be too high."], "structure": {"cell": {"a": 7.437, "c": 2.913}, "sites": [["Ca", "2a", 0, 0, 0], ["Rh", "4g", 0.1528, 0.6528, 0], ["Al", "4h", 0.3629, 0.8629, 0.5]], "relaxed_in": "r²SCAN", "starting_structure": "a calculated one from the Alexandria database"}, "values": {"filled_shells": {"Rh 4d": {"electrons_per_atom": 8.6, "centre_eV": -2.76, "lower_mark_eV": -4.6, "upper_mark_eV": -1.4}, "Al 3p": {"electrons_per_atom": 2.3, "centre_eV": -3.51, "lower_mark_eV": -6.6, "upper_mark_eV": -0.9}}, "states_at_the_fermi_level_per_eV_per_atom": 0.27, "mean_states_per_eV_per_atom_in_ranges_from_the_fermi_level": {"−1.5 to 0 eV": 0.43, "−0.3 to 0 eV": 0.28, "0 to 0.3 eV": 0.28, "0 to 1.5 eV": 0.4}, "shares_at_the_fermi_level_percent": {"Rh 4d": 39, "Al 3p": 38, "Ca 3d": 8, "the rest": 15}, "states_at_the_fermi_level_per_eV_per_atom_of_its_element": {"Ca 3d": 0.11, "Rh 4d": 0.27, "Al 3p": 0.25}}, "ground_state": {"method": "r²SCAN", "program": "our DFT code", "energy_above_hull_meV_per_atom": 88, "magnetic_order": "none"}, "notes_on_the_results": {"notes": ["Within 1.5 eV of the Fermi level the density of states, per eV and atom and averaged over about 0.1 eV, is highest (1.26) at the lower end of that range. Within 1.5 eV of the Fermi level it is lowest (0.25) at −0.75 eV."]}, "run_times": {"this_property": ["Our DFT code, r²SCAN single point with density of states, 2 runs (10 atoms, 300 k-points, 1,782-point k-mesh for the density of states): 16 to 18 s each on 16 vCPUs (Intel Xeon).", "Of these, the runs added for the analysis of the shells (methods run: r²SCAN) used 4.8 vCPU-minutes.", "Of these, the runs added for the analysis of the Fermi level (methods run: r²SCAN) used 4.3 vCPU-minutes.", "A calculation may also rest on runs that weren't added for it."]}}